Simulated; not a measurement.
{"formula": "BaMg2Bi2", "space_group": "P-3m1", "property": "point defect", "of": {"defect": "Mg on Ba's site"}, "method": {"name": "DD-RSH-CAM supercell at one k-point, with the atoms held where r²SCAN+rVV10 left them after a search in PBEsol, and corrected for its size", "program": "VASP 6.6.1, with our DFT code for the band gap and the permittivities, and pydefect 0.10.1 for the correction", "known_error": "This sort of defect wasn't checked systematically, but donors' levels deeper than 0.1 eV were 0.4 eV from measured ones on average, and anion vacancies' 0.2 eV."}, "notes": ["Charges from +2 to −2 were calculated, in a supercell of 50 atoms whose images lie 11.8 Å apart. There, at one mean-value k-point, away from Γ, VASP relaxed 13 defect structures with PBEsol, and then, with r²SCAN+rVV10, the best at each charge that the defect held. A relaxation stops, often at its first step in the second functional, once it is predicted to gain under 4 meV more in the first or 8 meV in the second, and that gain is counted. One that runs out of steps may have up to 50 meV left. The size correction (after Kumagai and Oba) uses a static permittivity of 15.5 to 17.2 by axis.", "An electron that might trap itself beside it wasn't sought. Places off the site weren't searched at a charge of 0, and so small an ion may lie lower at one. Only the nearest neighbours are listed, so longer bonds may be left out.", "The remaining notes are on the crystal's structure and ground state.", "The ground state's two gaps alone don't show whether spin–orbit coupling has inverted the bands.", "Without spin–orbit coupling, the gap in r²SCAN+rVV10 of a compound of Pb, Bi or Po can be far wider than the real one, as it is in PbTe and Bi₂Te₃.", "With spin–orbit coupling a gap in r²SCAN+rVV10 is usually too narrow, unless the bands are inverted, so it needn't be nearer the real one than the gap without."], "structure": {"cell": {"a": 4.864, "c": 8.247}, "sites": [["Ba", "1a", 0, 0, 0], ["Mg", "2d", "1/3", "2/3", 0.3778], ["Bi", "2d", "1/3", "2/3", 0.7357]], "relaxed_in": "r²SCAN+rVV10", "starting_structure": "a measured one from the Crystallography Open Database"}, "values": {"host_band_gap_eV": 1.23, "stable_charges": [0], "transition_levels": []}, "ground_state": {"method": "r²SCAN+rVV10", "program": "our DFT code", "energy_above_hull_meV_per_atom": 0, "magnetic_order": "none"}, "notes_on_the_results": {"notes": ["VASP then ran DD-RSH-CAM on one of the defect's structures and on the perfect cell, with the atoms held. Those are the states that were stable in r²SCAN or might become so, and the hybrid hasn't tested any other charge. The valence-band top is the perfect cell's highest level, moved by r²SCAN's step from its k-point to the true top, and the gap of 1.2 eV is DD-RSH-CAM's by our DFT code. These values leave out spin–orbit coupling, which narrows the ground state's gap by 0.59 eV. DD-RSH-CAM's share of exact exchange falls from 100% at short range to 10% at long range, which is the inverse of the crystal's electronic permittivity, and is half way between at 0.4 Å.", "The defect is neutral at every Fermi level, with no level found in the gap. No positive state was found to be stable in the gap. No negative state was found to be stable in the gap.", "Counting from the valence-band top, the study from r²SCAN+rVV10's energies, in HSE06's gap of 1.1 eV, has no level in the gap.", "At a charge of 0, it has 6 Bi at 3.37 to 3.41 Å and 6 Mg at 4.19 to 4.23 Å, where Ba had 6 Bi at 3.56 Å and 6 Mg at 4.19 Å."]}, "run_times": {"this_property": ["Our DFT code, r²SCAN DFPT permittivity and Born charges with their ground state (5 atoms, 196 k-points, 847-point k-mesh for the density and further k-points of its own for the field's response): 58 s on 16 vCPUs (AMD EPYC).", "Our DFT code, RPA@r²SCAN dielectric matrix at one q-point with its ground state (5 atoms, 4 k-points, 705 empty bands, 150 eV screening cutoff): 9 s on 16 vCPUs (AMD EPYC).", "Our DFT code, DD-RSH-CAM single point (5 atoms, 144 k-points): 40 s on 16 vCPUs (AMD EPYC).", "Our DFT code, DD-RSH-CAM's screened stand-in single point with band energies (5 atoms, 144 k-points, bands at 2 k-points): 45 s on 16 vCPUs (AMD EPYC).", "Our DFT code, r²SCAN single point, 2 runs (5 atoms): 4 s (75 k-points) and 6 s (288 k-points) on 4 vCPUs (AMD EPYC).", "Our DFT code, r²SCAN single point with band energies, 4 runs (5 atoms): from 5 s (75 k-points, bands at 12 k-points) to 8 s (75 k-points, bands at 68 k-points) on 4 vCPUs (AMD EPYC), summing to 26 s.", "Our DFT code, HSE06 single point with band energies (5 atoms, 144 k-points, bands at 2 k-points): 38 s on 16 vCPUs (AMD EPYC).", "Our DFT code, r²SCAN DFPT Γ-point phonons, permittivity and Born charges with their ground state (5 atoms, 196 k-points, 847-point k-mesh for the density and further k-points of its own for the field's response): 57 s on 16 vCPUs (AMD EPYC).", "pydefect, finite-size charge corrections, 12 runs: 2 s each on 4 vCPUs (AMD EPYC), summing to 24 s.", "Its runs, timed or not, include those on the perfect crystal, and the semilocal search for the defect's structures."]}}